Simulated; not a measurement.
{"formula": "C14H9Cl2NO5", "space_group": "P-1", "property": "band gap", "method": {"name": "HSE06, without phonons or spin–orbit coupling, but for the values that name the coupling", "program": "dft", "known_error": ""}, "notes": ["Coordinates of k are in the reciprocal axes of the conventional cell."], "values": {"band_gap_eV": 3.36, "gap_type": "indirect, but nearly direct", "valence_top_at": "zone-boundary point k = (0.5, 0, 0.5)", "conduction_bottom_at": "zone-boundary point k = (0.5, 0, 0)", "least_direct_gap_eV": 3.37, "least_direct_gap_at": "zone-boundary point k = (0.5, 0, 0.5)", "band_gap_with_spin_orbit_eV": 3.36}, "structure": {"cell": {"a": 8.465, "b": 9.695, "c": 10.322, "alpha": 62.66, "beta": 68.4, "gamma": 69.96}, "sites": [["C", "2i", 0.0008, 0.2436, 0.0883], ["C", "2i", 0.0142, 0.5826, 0.7544], ["C", "2i", 0.1335, 0.3016, 0.2225], ["C", "2i", 0.1408, 0.2159, 0.1428], ["C", "2i", 0.1475, 0.645, 0.8822], ["C", "2i", 0.1428, 0.1518, 0.5285], ["C", "2i", 0.1573, 0.5567, 0.8044], ["C", "2i", 0.1561, 0.0884, 0.6751], ["C", "2i", 0.2773, 0.2191, 0.4125], ["C", "2i", 0.3013, 0.092, 0.7054], ["C", "2i", 0.3418, 0.6805, 0.2778], ["C", "2i", 0.4215, 0.2263, 0.443], ["C", "2i", 0.4179, 0.8106, 0.3827], ["C", "2i", 0.4338, 0.1644, 0.59], ["H", "2i", 0.006, 0.1791, 0.0243], ["H", "2i", 0.0309, 0.146, 0.5054], ["H", "2i", 0.0551, 0.0338, 0.7674], ["H", "2i", 0.2577, 0.1288, 0.1228], ["H", "2i", 0.2707, 0.466, 0.7856], ["H", "2i", 0.2461, 0.6322, 0.3819], ["H", "2i", 0.2803, 0.7895, 0.1996], ["H", "2i", 0.4086, 0.594, 0.2253], ["H", "2i", 0.4784, 0.7171, 0.6494], ["O", "2i", 0.1875, 0.9759, 0.9606], ["O", "2i", 0.2666, 0.8633, 0.4298], ["O", "2i", 0.2798, 0.2806, 0.2643], ["O", "2i", 0.4611, 0.9821, 0.8802], ["O", "2i", 0.4753, 0.7116, 0.3105], ["N", "2i", 0.3175, 0.0126, 0.8587], ["Cl", "2i", 0.0192, 0.4638, 0.6693], ["Cl", "2i", 0.3243, 0.6131, 0.9467]], "relaxed_in": "r²SCAN+rVV10", "starting_structure": "a measured one from the Crystallography Open Database"}, "ground_state": {"method": "r²SCAN+rVV10", "program": "dft", "energy_above_hull_meV_per_atom": 394, "band_gap_eV": 2.55, "magnetic_order": "none"}, "notes_on_the_results": {"notes": ["Spin–orbit coupling doesn't change the gap in r²SCAN on this structure, and so is taken not to change HSE06's.", "The remaining notes are on the crystal's structure and ground state.", "Its volume ends 5% smaller than in the measured structure from which it began. The calculation leaves out thermal and zero-point expansion."]}, "run_times": {"this_property": ["HSE06 single point with band energies (62 atoms, 18 k-points, bands at 6 k-points): 1.9 min on 32 vCPUs (Intel Xeon).", "r²SCAN single point, 2 runs (62 atoms): 20 s (3×3×3 k-mesh) and 26 s (64 k-points) on 16 vCPUs.", "r²SCAN single point with band energies, 2 runs (62 atoms, 3×3×3 k-mesh): 44 s (bands at 68 k-points) and 45 s (bands at 46 k-points) on 16 vCPUs (Intel Xeon).", "r²SCAN+SOC single point with band energies (62 atoms, 3×3×3 k-mesh, with a search for the band edges over many further k-points): 40 s on 16 vCPUs (AMD EPYC).", "Together these used 1.8 vCPU-hours.", "Of these, the runs added for a study of the band edges with spin–orbit coupling (methods run: r²SCAN, r²SCAN+SOC) used 47 vCPU-minutes.", "A calculation may also rest on runs that weren't added for it."]}}